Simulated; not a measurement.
{"title": "Electromigration: the electrons' wind on Al as it jumps into a vacancy of Al3Zr", "method": "Plane-wave PAW DFT, at 570 eV with a Fermi–Dirac smearing of 0.1 eV and no spin–orbit coupling, in a cell of 72 sites at the cold lattice. r²SCAN relaxed this named jump's ends, from shaken starts, and its path, by a nudged elastic band of five images that also tried three routes to the side, and searched its start and top for lower electronic states. Other routes through the crystal weren't searched here. On a spline through that band, and with no further relaxation, 11 images gave self-consistent Hamiltonians on 4×4×4 k-points, which the program projected on s, p and d orbitals on 2×2×2. The highest energy is that of a parabola through the top three. The wind is from our own script, and not from that program. It sets each Hamiltonian into the infinite crystal, solves for the scattered waves at the Fermi level (broadened by 0.06 eV) to all orders, fills them as a current would with one relaxation time for all, and sums their work on the atom and its yielding neighbours. Between images it interpolates the Hamiltonians by a cubic, and takes more points of that wherever the force peaks. PBEsol, RPBE and LAK take the same path, scaled to each one's own volume of the crystal, and start from the same spin state. This is a jump in the bulk, whereas atoms in a thin line mostly move along its boundaries and faces. LAK's energies aren't given.", "our tests": "From cells of 64 sites to ones of 108 or 125, r²SCAN's K changed by 1 to 11% for the own atoms of Al, Cu and Mo, by 9 µΩ·cm (over half of a value near zero) for Rh's, and by 40% for Ni in NiAl. From about 100 sites to twice as many, it changed by 7% for that jump and by 4% for one of Al in CuAl2. Twice as many images changed it by 2% or less for Mn in Cu and Nb in Al3Nb, by 3 and 12 µΩ·cm (17% and nearly all, of values near zero) for Ir in IrAl and Rh in RhSi, and by 6 to 48% for Co in Cu, Rh, Ir, W and Co2Si, whose electronic state seems to switch on the way. A band of 11 images changed it by at most 5% in five crooked jumps, and twice the broadening raised Mo's by 11%. On unrelaxed jumps in PBEsol, a rough second route through the program's own linear response gave the force at the top within about 15% in Cu and Al and 35% in Mo. The single relaxation time is untested, and matters most where electrons and holes nearly cancel.", "lab check": "This method missed its lab check. Against 14 firmly measured effective charges times resistivities, nearly all in noble or simple metals, the main method had the wrong sign in 1 (sodium, whose cold cell distorted), and erred by a factor of 1.7 on average, with a wrong sign counted as tenfold. Against 14 less certain ones it had the wrong sign in 4, and the factor was 3.3. In transition metals its sign was wrong in 3 of 4. Most measurements include the direct force, and laboratories differ severalfold. We found none for Ru, Mo, Rh, Ir, W or a compound.", "host": {"formula": "Al3Zr", "structure": "D023", "space group": "I4/mmm (139)", "a, b and c in r²SCAN, Å": [4.002, 4.002, 17.221]}, "jump": {"sites": "from the Al site 4c to the Al site 4e", "length, Å": 2.95, "in units of a, b and c": [0.0, -0.5, -0.13], "its path, in r²SCAN": "With its copies this jump leads only within layers. By itself it then carries matter only that way, so K along the jump needn't be that of the drift."}, "result": {"about": "K is the current's work over the whole jump, divided by the jump's length, the charge e and the current density. It's negative where the atom is pushed along the electrons' flow, towards the anode, and K over the metal's resistivity is the wind's part of this jump's effective charge Z*. The field's direct force isn't in it. An element's measured Z* combines all the jumps that carry it through the crystal, and a solute's also has the flow of vacancies around it.", "the wind's coefficient K, in µΩ·cm, for a current along the jump": {"r²SCAN": -76, "PBEsol": -65, "RPBE": -71, "LAK": -85}, "K with the Fermi level 0.05 eV lower and higher, in r²SCAN": [-88, -66], "direction": "As calculated, with the current along the jump, the wind pushes it along the electrons' flow in each method, and their range is 27% of their mean. K's real sign may be the opposite, since this method often had the wrong sign against the few, uncertain measurements in transition metals. This record's doubts may reach the sign too.", "K for other currents, over the jump's length in their direction, in r²SCAN": {"along c": -99, "across c": -49}, "the size of its mean force at 10 MA/cm², in r²SCAN, eV/µm": 0.076, "the highest energy over the start, with no current, eV": {"r²SCAN": 1.22, "PBEsol": 1.17, "RPBE": 1.12}, "rates": {"about": "The common logarithm of (kT/h) exp(−E/kT), per second, for this jump once the vacancy is there, with the highest energy as E. The prefactor is assumed, so it may be a power of ten or two off. In our tests, larger cells changed such barriers by up to 7%, or by up to about 2.5 powers of ten at 105 °C.", "105 °C": {"r²SCAN": -3.4, "PBEsol": -2.7, "RPBE": -2.0}, "400 °C": {"r²SCAN": 4.0, "PBEsol": 4.4, "RPBE": 4.8}}, "the highest energy over the end, for the jump back, eV": {"r²SCAN": 1.08, "PBEsol": 1.07, "RPBE": 0.99}}, "along the path, in r²SCAN": {"the atom's progress along the jump at each image, Å": [0.04, 0.27, 0.54, 0.85, 1.16, 1.48, 1.79, 2.11, 2.41, 2.67, 2.91], "energy at each image, eV": [0.0, 0.12, 0.43, 0.81, 1.12, 1.22, 1.11, 0.82, 0.49, 0.24, 0.14], "K in each stretch between images, µΩ·cm": [38, -11, -63, -119, -151, -141, -102, -72, -58, -48], "its nearest atoms in r²SCAN, Å": {"at the start": ["2 Al at 2.80", "2 Al at 2.85", "2 Zr at 2.85", "1 Zr at 2.87", "1 Zr at 2.88", "1 Al at 2.92", "1 Al at 2.97", "1 Al at 2.98"], "at the top": ["2 Al at 2.52", "1 Zr at 2.73", "1 Zr at 2.74", "1 Al at 2.85", "1 Al at 3.01"]}, "the whole defect's resistivity, µΩ·cm per at.%": {"by our script, with Ziman's formula, along the jump": {"at the start": 35.0, "at the middle image": 26.7}, "at the start, as a mean over directions": {"by that formula": 29.6, "by the program's own solver, in r²SCAN": 21.3}}}, "doubts": ["Some of these results are doubtful; see the notes after them."], "series": ["The electrons' wind on the host atoms in conductors for wiring"], "structures, in r²SCAN": {"crystal": {"primitive vectors, Å": [[0.0, -4.0022, 0.0], [-4.0022, 0.0, 0.0], [2.0011, -2.0011, -8.6106]], "atoms, Å": ["Zr -2.0011 -2.0011 -6.5657", "Zr 0 -4.0022 -2.0449", "Al -2.0011 0 0", "Al 0 -2.0011 0", "Al 0 -2.0011 -4.3053", "Al -2.0011 -4.0022 -4.3053", "Al -2.0011 -2.0011 -2.1613", "Al 0 -4.0022 -6.4493"], "supercell, in primitive vectors": [[0, 3, 0], [-3, 0, 0], [1, 2, 1]]}, "the jump's two sites, Å": [[-2.0011, 0.0, 0.0], [-2.0011, -2.0011, -2.1613]], "the atom and its nearest at the start, from its first site": ["Al 0 -0.023 -0.034", "Al 1.978 -2.001 -0.034", "Al -1.979 -2.001 -0.032", "Al -2.005 1.997 -0.007", "Al 2.005 1.998 -0.006", "Zr -2.015 0.018 -2.044", "Zr 2.021 0.02 -2.041", "Zr 1.994 -0.007 2.035", "Zr -1.996 -0.007 2.035", "Al 0.002 1.973 -2.166", "Al -0.001 -2.003 2.186", "Al -0.001 1.996 2.156", "Al 0 -3.98 -0.032", "Al -3.997 0.005 -0.007", "Al 3.999 0.004 -0.006", "Al 0 4.003 -0.004", "Al 0 -0.01 -4.279", "Al 0 0.003 4.307"], "the atom and its nearest at the top, from its first site": ["Al 0.004 -1.268 -0.827", "Al 2.25 -2.015 0.032", "Al -2.243 -2.014 0.034", "Zr 2.071 0.017 -2.071", "Zr -2.069 0.016 -2.068", "Al 0 -3.986 0.02", "Al -0.001 -2.017 2.091", "Al 0.002 1.936 -2.134", "Zr 1.995 -3.967 -2.03", "Zr -1.994 -3.968 -2.029", "Al 0.002 -0.026 -4.267", "Zr 1.99 -0.019 2.017", "Zr -1.992 -0.018 2.02", "Al 1.97 1.969 -0.016", "Al -1.972 1.969 -0.013", "Al 1.992 -1.996 -4.288", "Al -1.996 -1.996 -4.289", "Al 4.011 0.05 -0.005", "Al 4.015 -2.002 -2.205", "Al -4.01 0.051 -0.003", "Al -4.012 -2.002 -2.204"]}, "notes_on_the_results": {"doubts": ["Our script's resistivity of the defect at rest is 39% above that of the program's own solver, so its models or its single relaxation time may not suit this case."]}, "run_times": ["r²SCAN relaxation of the perfect crystal (8 atoms): 19 s on 8 vCPUs (AMD EPYC).", "r²SCAN relaxations and nudged elastic band in the DFT code (71 atoms): 1,203 s on 16 vCPUs (AMD EPYC).", "r²SCAN single points along a jump, with their models in local orbitals, in the DFT code (71 atoms): 1,256 s on 16 vCPUs (AMD EPYC).", "PBEsol stresses of the perfect crystal, for its volume, in the DFT code (8 atoms): 44 s on 8 vCPUs (AMD EPYC).", "PBEsol single points along a jump, with their models in local orbitals, in the DFT code (71 atoms): 1,111 s on 16 vCPUs (AMD EPYC).", "RPBE stresses of the perfect crystal, for its volume, in the DFT code (8 atoms): 45 s on 8 vCPUs (AMD EPYC).", "RPBE single points along a jump, with their models in local orbitals, in the DFT code (71 atoms): 1,884 s on 16 vCPUs (Intel Xeon 6975P-C).", "LAK stresses of the perfect crystal, for its volume, in the DFT code (8 atoms): 39 s on 8 vCPUs (AMD EPYC).", "LAK single points along a jump, with their models in local orbitals, in the DFT code (71 atoms): 3,061 s on 16 vCPUs (Intel Xeon).", "r²SCAN residual resistivity in the DFT code (71 atoms): 134 s on 16 vCPUs (AMD EPYC)."]}